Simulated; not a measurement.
{"formula": "Na3Y2TiTe6", "space_group": "C2/m", "property": "refractive index and optical absorption", "method": {"name": "r²SCAN+rVV10 by independent particles, moved to HSE06's gap, without excitons, local fields, phonons or spin–orbit coupling", "program": "dft", "known_error": "We have no test on magnets, and in our tests on 54 other crystals with direct gaps over 1.2 eV, it missed the refractive index measured below the gap by 3% on average."}, "notes": ["HSE06 can hold up moments and open a false gap in a compound that is really a metal, as many with one d electron or a mixed valence are.", "The onsets share the error of HSE06's gap. In our tests on 44 magnetic insulators of 3d metals, HSE06 missed the measured gap, mostly an edge of absorption, by 0.7 eV on average, and was usually too wide.", "The remaining notes are on the crystal's structure and ground state.", "Without a U, the gap in r²SCAN+rVV10 of a compound with moments on an open d shell can be several times too narrow.", "r²SCAN+rVV10 can choose the wrong magnetic order, or give one to a crystal that really has none."], "caution": "Some of these results are doubtful; see the notes after them.", "values": {"refractive_index_at_long_wavelengths": 2.59, "electronic_permittivity": 6.71, "refractive_index_at_589_nm": 2.79, "refractive_index_at_589_nm_by_polarisation": {"nearly perpendicular to the ab plane": 2.64, "along b": 2.83, "at 10° from a": 2.88}, "birefringence_at_long_wavelengths": 0.256, "birefringence_at_589_nm": 0.242, "abbe_number": null, "onset_of_direct_absorption_at_1_per_μm_eV": 1.89, "onset_above_band_gap_eV": 0.48, "onset_of_direct_absorption_at_10_per_μm_eV": 2.78, "direct_absorption_at_589_nm_per_μm": 1.1, "efficiency_of_an_ideal_solar_cell_0.5_μm_thick_by_direct_absorption_percent": 15.0}, "structure": {"cell": {"a": 7.449, "b": 12.923, "c": 7.818, "beta": 108.38}, "sites": [["Na", "2a", 0, 0, 0], ["Na", "4g", 0, 0.3273, 0], ["Y", "4h", 0, 0.1679, 0.5], ["Ti", "2d", 0, 0.5, 0.5], ["Te", "4i", 0.2627, 0, 0.7262], ["Te", "8j", 0.2359, 0.3418, 0.7301]], "relaxed_in": "r²SCAN+rVV10", "starting_structure": "a calculated one from the Alexandria database"}, "ground_state": {"method": "r²SCAN+rVV10", "program": "dft", "energy_above_hull_meV_per_atom": 22, "magnetic_order": "antiferromagnetic"}, "notes_on_the_results": {"notes": ["Every transition is moved up by 1.16 eV, which makes the least direct gap 1.82 eV, as in HSE06. The band gap in HSE06 is 1.42 eV, and without phonons nothing is absorbed between the two.", "The transition across r²SCAN+rVV10's least direct gap is forbidden or nearly so: its Kane energy 2|p|²/m is under 0.01 eV. The first transition at that point whose mean Kane energy is 1 eV or more lies 1.45 eV higher.", "Some polarisation reaches 1 per μm at 1.89 eV, and at 2.44 eV all of them do, a spread of 0.55 eV. The first polarisation lies at 5° from a and the last perpendicular to the ab plane, 87° apart. In between, the strongest absorption falls back to 0.07 per μm, at 2.19 eV.", "Up to 9 eV, the mean ε₂, smoothed by 0.1 eV, has peaks of 0.71 at 2.0 eV, 7.3 at 4.1 eV and 8.3 at 5.7 eV.", "Light of 589 nm lies above the direct gap, so the index there is the real part of a complex one, which we haven't tested and which can change fast with the wavelength. The mean index rises by 0.0780 from 656 to 486 nm, for an Abbe number of 22.9, which doesn't count, since the crystal absorbs at or near those wavelengths.", "Sunlight (AM1.5G) offers 32.2 mA/cm² above the band gap of 1.42 eV, of which a film 500 nm thick on a mirror, with no reflection at its front, absorbs 14.9 by direct transitions. With only the radiative loss of a perfect absorber with that gap, a film's efficiency would be 15.0%. With so indirect a gap a real film also absorbs with a phonon's help, as silicon does, and could be far more efficient. That is as uncertain as the absorption near the edge.", "The shift exceeds the gap that it corrects, so the strength of the absorption near the edge is uncertain. Where that absorption is strong, the index is uncertain too, even at long wavelengths. In a magnet one shift for all transitions is crude, and those within an ion's own shell, which colour many such crystals, are missing. If p, d or f levels of Te form a band edge, spin–orbit coupling mixes them, which can brighten a weak or forbidden transition, though not one that parity forbids, and can shrink the spread between polarisations.", "The remaining notes are on the crystal's structure and ground state.", "Against the structure on which the magnetic orders were first compared, the lowest one's relaxation shifts atoms by up to 0.05 Å."]}, "run_times": {"this_property": ["HSE06 single point with band energies (24 atoms, 12 k-points, bands at 4 k-points, spin-polarised): 90 s on 32 vCPUs (Intel Xeon).", "r²SCAN+rVV10 single point with independent-particle optics (24 atoms, 60 k-points, 30-point k-mesh for the optics, 312 bands, k·p interpolation between the k-points, spin-polarised): 4.2 min on 16 vCPUs (Intel Xeon).", "r²SCAN+rVV10 single point with independent-particle optics (24 atoms, 60 k-points, 1 k-point for the optics, 68 empty bands, spin-polarised): 3.9 min on 16 vCPUs (Intel Xeon).", "Together these used 3.0 vCPU-hours."]}}